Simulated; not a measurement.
{"formula": "In2V0.5Ti0.5O5", "space_group": "Pnma", "property": "random alloy", "of": {"alloy": "In2V1-xTixO5", "x": 0.5}, "method": {"name": "r²SCAN+U (U = 1.4 eV on Ti and 1 eV on V) on a special quasirandom cell of 128 atoms, at 0 K and without the entropy of mixing; the gap is HSE06's without spin–orbit coupling, from that cell's highest filled level to its lowest empty one", "program": "The DFT code, and icet 4.0 for the arrangement", "known_error": "In our tests on seven magnetic oxides of Ti or V, HSE06's gap was 0.9 to 2.2 eV wider than the measured one."}, "notes": ["The gap is that of one small arrangement, whose outermost levels may lie on a few atoms, so it can differ in a larger cell.", "In our tests two codes' mixing energies differed by up to 1.3 meV per atom, which here would be 0.04 eV in the interaction parameter.", "HSE06 can hold up the moments of an open d shell, and open a false gap in a compound that is really a metal, or make a real gap far too wide.", "r²SCAN+U can choose the wrong magnetic order for an end member, or give one to a crystal that really has none.", "The formation energy is relative to tetragonal In, Ti's fitted energy, V's fitted energy and O₂'s fitted energy.", "The TiO₂ on the hull lies 8 meV per atom below its usual form, which is in space group P4_2/mnm (COD 9001681)."], "caution": "Some of these results are doubtful; see the notes after them.", "structure": {"cell": {"a": 7.266, "b": 3.487, "c": 14.922}, "sites": [["In", "4c", 0.0992, 0.25, 0.0839], ["In", "4c", 0.1717, 0.25, 0.7391], [{"V": 0.5, "Ti": 0.5}, "4c", 0.1088, 0.25, 0.4228], ["O", "4c", 0.241, 0.25, 0.321], ["O", "4c", 0.3453, 0.25, 0.4955], ["O", "4c", 0.3716, 0.25, 0.1491], ["O", "4c", 0.4294, 0.25, 0.9532], ["O", "4c", 0.439, 0.25, 0.6758]], "relaxed_in": "r²SCAN+U", "starting_structure": "one between the relaxed In2VO5 and In2TiO5, both begun in the structure of In2VO5, which is a measured one from the Crystallography Open Database"}, "values": {"band_gap_eV": 2.14, "mixing_energy_meV_per_atom": 0.0, "interaction_parameter_eV_per_shared_site": 0.001, "formation_energy_eV_per_atom": -2.293, "net_spin_moment_μB_per_atom": 0.06, "mean_sizes_of_spin_moments_in_atomic_spheres_μB": {"V": 0.74}, "density_g_per_cm3": 6.31, "volume_Å3_per_atom": 11.81, "volume_above_vegards_law_percent": 0.0}, "ground_state": {"method": "r²SCAN+U", "program": "dft", "energy_above_hull_meV_per_atom": 0}, "notes_on_the_results": {"notes": ["The cell's spins were started in the ferromagnetic order that was found for In2VO5, with its ions' orbitals filled as in the end members. No other start was tried, so a lower state may exist, and a real alloy's spins may be disordered. The mixing energy is taken from each end member's own lowest state, which for In2TiO5 has no moments.", "A U can give moments to a compound with one d electron that really has none, as it does the metal SrVO₃, and VO₂, whose ions really pair. An end member here has similarly small moments, so the alloy's values may share that doubt.", "The structure is the supercell's average, in In2VO5's symmetry, and the atoms lie up to 0.08 Å from its sites. A learned potential took the relaxation's first steps, and DFT finished it."]}, "run_times": {"this_property": ["The learned potential PET-OMat, first guess at the structure, which DFT may not use (32 atoms): 11 s on 4 vCPUs (AMD EPYC).", "r²SCAN+U single point, 8 runs (32 atoms): from 31 s (16 k-points, spin-polarised, light settings) to 5.8 min (128 k-points, spin-polarised) on 4 vCPUs, summing to 13 min.", "r²SCAN+U single point, 12 runs (spin-polarised, light settings): from 24 s (32 atoms, 56 k-points) to 67 s (64 atoms, 28 k-points) on 16 vCPUs (AMD EPYC), summing to 7.8 min.", "r²SCAN+U search for the lowest filling of the orbitals, 3 runs (32 atoms, 10 k-points, spin-polarised, light settings): 19 s to 6.7 min each on 4 vCPUs (AMD EPYC), summing to 7.9 min.", "r²SCAN+U relaxation, 4 runs (32 atoms, spin-polarised): from 40 s to 55 s (both of those: 108 k-points, 2 steps) on 16 vCPUs (AMD EPYC), summing to 3.3 min.", "r²SCAN+U relaxation (32 atoms, 56 k-points, spin-polarised, 5 steps): 7 s on one H100 GPU.", "r²SCAN+U relaxation (32 atoms, 56 k-points, spin-polarised, 2 steps): 2.9 min on 4 vCPUs (Intel Xeon 6975P-C).", "r²SCAN+U single point with band energies (32 atoms, 108 k-points, bands at 103 k-points, spin-polarised): 2.2 min on 16 vCPUs (Intel Xeon).", "r²SCAN+U single point with band energies (32 atoms, 108 k-points, bands at 27 k-points, spin-polarised): 5 s on one H100 GPU.", "The learned potential PET-MAD, first guess at the structure, which DFT may not use (32 atoms): 17 s on 4 vCPUs (Intel Xeon).", "r²SCAN+U single point (32 atoms, 30 k-points, spin-polarised): 59 s on 4 vCPUs (Intel Xeon).", "r²SCAN+U single point, 2 runs: 13 s (32 atoms, 108 k-points) and 15 min (128 atoms, 32 k-points, spin-polarised) on 16 vCPUs (Intel Xeon).", "r²SCAN+U relaxation, 2 runs: 29 s (32 atoms, 30 k-points, 8 steps) and 21 min (128 atoms, 18 k-points, spin-polarised, 5 steps) on 16 vCPUs (Intel Xeon).", "r²SCAN+U single point with band energies, 4 runs: from 24 s (32 atoms, 108 k-points, bands at 25 k-points) to 38 min (128 atoms, 32 k-points, bands at 95 k-points, spin-polarised) on 16 vCPUs (Intel Xeon), summing to 51 min.", "The learned potential PET-OMat, relaxations of the shaken end members, with the choice of their supercell (128 atoms): 37 s on 4 vCPUs (Intel Xeon).", "icet and the learned potential PET-OMat, search for a special quasirandom structure, and its relaxation to start DFT from (128 atoms): 53 s on 4 vCPUs (Intel Xeon).", "r²SCAN+U relaxation, unconverged, 2 runs (128 atoms, 18 k-points, spin-polarised, 6 steps): 23 to 31 min each on 16 vCPUs (Intel Xeon).", "HSE06 single point (128 atoms, 4 k-points, spin-polarised): 9.1 min on 32 vCPUs (Intel Xeon).", "Together these used 48 vCPU-hours and 12 s of an H100.", "Its runs, timed or not, include those on its pure end members."]}}